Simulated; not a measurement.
{"formula": "SrCaSi2", "space_group": "Amm2", "property": "optical response and colour of a metal", "method": {"name": "r²SCAN", "program": "dft", "known_error": "In our tests on 21 metals, its reflectance near 633 nm missed the measured one by 4 percentage points in the median, but by 19 to 28 in copper, TiN and AuAl₂, and in an earlier test by 38 in VN."}, "notes": ["The spectrum is that of independent particles, without local fields or spin–orbit coupling. The free electrons' damping isn't calculated, but taken as 0.1 eV. The transitions between bands are smeared by 0.1 eV, and their lifetimes, which would smooth peaks and dips, are left out.", "A reflectance is a flat surface's at normal incidence, and the colour is that of its mirror reflection in daylight. They and ε are means over polarisations. The film is free-standing and has that mean ε, and the sunlight is AM1.5G. The sphere is far smaller than the wavelength, and a value for a range is a mean over photon energy. The dip is the lowest clear local minimum from 390 to 750 nm, and its place is only rough.", "The lowest plasmon is taken as the first energy at which ε₁ rises through zero with an ε₂ under 2, or under 5 if that zero is sharp. The strongest peak of energy loss can lie far higher. Over 8 eV ε₁ often grazes zero, so the plasmon can be many eV wide, and another zero could have counted. Its energy hasn't been tested against measurement."], "structure": {"cell": {"a": 3.977, "b": 4.672, "c": 11.096}, "sites": [["Sr", "2a", 0, 0, 0], ["Ca", "2b", 0.5, 0, 0.2757], ["Si", "2a", 0, 0, 0.7101], ["Si", "2b", 0.5, 0, 0.5793]], "relaxed_in": "r²SCAN", "starting_structure": "a calculated one from the Open Quantum Materials Database"}, "values": {"unscreened_plasma_energy_of_free_electrons_eV": 2.47, "least_unscreened_plasma_energy_over_polarisations_eV": 1.74, "polarisation_of_plasmon_and_onset": "along a", "lowest_plasmon_eV": 12.43, "interband_onset_eV": null, "reflectance_percent": {"450 nm": 38, "550 nm": 40, "633 nm": 34, "650 nm": 33}, "permittivity_at_633_nm": {"ε1": 12, "ε2": 7.2}, "dip_in_reflectance": {"wavelength_nm": 740, "reflectance_percent": 28}, "interband_ε2": {"0.5 eV": 11, "0.75 eV": 8.1, "1 eV": 9.8, "1.25 eV": 8.3, "1.5 eV": 5.7, "2 eV": 7.7, "3 eV": 12, "5 eV": 6.4}, "colour_CIELAB": {"L*": 69, "a*": -8, "b*": 0, "C*": 8}, "sunlight_absorbed_by_an_opaque_piece_percent": 63, "daylight_through_a_10_nm_film_percent": 34, "width_of_hyperbolic_range_eV": 0.0, "absorption_of_a_small_sphere_in_water_um2_per_um3": {"400 to 700 nm": 10, "700 to 1350 nm": 6.8}, "mean_interband_ε2_from_800_to_2500_nm": 8.4}, "ground_state": {"method": "r²SCAN", "program": "dft", "energy_above_hull_meV_per_atom": 13, "magnetic_order": "none"}, "notes_on_the_results": {"notes": ["The free electrons' plasma energy is 2.47 eV (3.1 along a, 2.5 along b and 1.7 along c). The plasmon is given for light polarised along a, where the crystal conducts best. That polarisation's ε₁ first rises through zero at 0.84 eV, but with an ε₂ of 9.7 that is too damped to count as a plasmon. The lowest zero that is sharp, or has little loss, is the plasmon at 12.43 eV.", "Up to 8 eV, the mean ε₂ of the transitions between bands has local peaks of 11 at 1.1 eV, 15 at 2.4 eV and 15 at 3.4 eV. For light polarised along a, the ε₂ of the transitions between bands is already over 1 at 0.3 eV, the lowest energy that is looked at, so no onset is given. A clear window, in which it stays under 1 just above the plasmon, is looked for only where the plasmon lies under 5 eV.", "At 633 nm, by axis, ε is 16 + 12i along a, 7.0 + 3.8i along b and 14 + 6.2i along c. Depending on the polarisation, it reflects 42% along a, 24% along b and 36% along c, a contrast of 18 points.", "Between 0.5 and 5 eV, a small sphere of it in water absorbs with its most prominent peak at 1.48 eV, where its cross-section for each volume is 8.5 μm² per μm³ and ε is 0.97 + 6.2i for the polarisation that absorbs most. By 5 eV that cross-section has risen further, to 81. The sphere's plasmon needs ε₁ near −3.5 and a small ε₂.", "From 3.37 eV to 4.58 eV, ε₁ is negative for one polarisation and positive for another, and that is the widest of several such stretches. But to count as hyperbolic it has to be larger in size than ε₂ in both, and no such range is 0.05 eV wide. Within that stretch it comes nearest at 4.09 eV, where ε is −4.2 + 12i along a, 3.0 + 8.8i along b and 0.74 + 11i along c."]}, "run_times": {"this_property": ["r²SCAN single point with independent-particle optics (4 atoms, 576 k-points, 288-point k-mesh for the optics, 55 bands, k·p interpolation between the k-points): 35 s on 4 vCPUs (AMD EPYC)."]}}